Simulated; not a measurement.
{"formula": "Al2GeS4", "space_group": "Cccm", "property": "large polarons", "method": {"name": "r²SCAN, by Fröhlich's model and Feynman's solution of it, from the band masses, the Born charges and the vibrations at Γ", "program": "dft", "known_error": "In our tests on six simple semiconductors and halides, the electrons' coupling lay within 20% of the value that follows from measurements in five (listed by Devreese, arXiv:cond-mat/0004497) and was half of it in CuCl (whose measured phonon we took from memory), and holes, edges of d or f bands and compounds of Pb, Bi or Po weren't tested."}, "notes": ["The remaining notes are on the crystal's structure and ground state.", "The gap in r²SCAN is typically 20 to 30% too narrow, by our tests."], "caution": "Some of these results are doubtful; see the notes after them.", "values": {"electron_frohlich_coupling": null, "electron_polaron_binding_meV": null, "electron_polaron_mass_m_e": null, "hole_frohlich_coupling": null, "hole_polaron_binding_meV": null, "hole_polaron_mass_m_e": null, "mean_longitudinal_polar_phonon_meV": null}, "structure": {"cell": {"a": 5.944, "b": 9.948, "c": 9.92}, "sites": [["Al", "8l", 0.0016, 0.265, 0], ["Ge", "4a", 0, 0, 0.25], ["S", "8k", 0.25, 0.25, 0.1719], ["S", "8l", 0.2266, 0.9201, 0]], "relaxed_in": "r²SCAN", "starting_structure": "a guess, made by putting other elements into another crystal's structure, and relaxing or resizing it with learned potentials"}, "ground_state": {"method": "r²SCAN", "program": "dft", "energy_above_hull_meV_per_atom": 128, "magnetic_order": "none"}, "notes_on_the_results": {"notes": ["A vibration at Γ is imaginary, at 136i cm⁻¹, so the crystal would distort. That vibration's kinetic energy is 83% Ge and 16% S. The model can't be solved with that vibration. ε∞, which doesn't depend on the vibrations, is 7.67."]}, "run_times": {"this_property": ["r²SCAN DFPT Γ-point phonons, permittivity and Born charges with their ground state (14 atoms, 48 k-points, further k-points of its own for the field's response): 50 s on 16 vCPUs (Intel Xeon).", "r²SCAN single point with band energies (14 atoms, 32 k-points, bands at 56 k-points): 12 s on 16 vCPUs (AMD EPYC).", "r²SCAN single point with band energies, 4 runs (14 atoms, 32 k-points): from 6 s (bands at 16 k-points) to 13 s (bands at 24 k-points) on 4 vCPUs, summing to 39 s.", "Together these used 19 vCPU-minutes."]}}